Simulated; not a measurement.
{"formula": "Sc3In", "space_group": "Pm-3m", "property": "electric field gradients and quadrupole couplings", "method": {"name": "r²SCAN", "program": "dft", "known_error": "In our tests on 74 crystals, none a known magnet or with a U, 83 quadrupole couplings lay typically 10% from the measured ones, but small ones can be far off, and in four salts with nearly degenerate d orbitals Fe's Mössbauer splittings were mostly 1.6 to 3 times too large."}, "notes": ["The gradients are for atoms at rest. Vzz is the tensor's principal value of largest size. A coupling is the size of eQVzz/h, for the isotope's tabulated quadrupole moment Q (Stone, IAEA, INDC(NDS)-0833, 2021).", "Spin–orbit coupling is left out, which can move the gradients at and beside In. In our tests it moved some heavy elements' by next to nothing, and Bi's in Bi₂Se₃ by over half.", "The gradients are those of the magnetic state, whose order, uneven filling of the orbitals or slight distortion can give a site a gradient or an asymmetry that the structure's symmetry forbids. Where it makes a site's atoms differ, the largest is given. An NQR line leaves out the hyperfine field of that order, which would split it.", "The remaining notes are on the crystal's structure and ground state.", "A real form can lie above another if it is made at high pressure or temperature. DFT can also misrank two forms, as r²SCAN puts rutile above anatase, and hcp Co above bcc.", "r²SCAN can give a metal moments that are too large, or that the real one lacks, and can choose the wrong order."], "values": {"sites": {"Sc": {"Vzz_1e21_V_per_m2": -1.55, "asymmetry": 0.0, "Vzz_axis": "along ⟨100⟩", "isotope": "45Sc", "quadrupole_coupling_size_MHz": 8.26, "highest_NQR_line_MHz": 1.77}, "In": {"Vzz_1e21_V_per_m2": 0.0}}}, "structure": {"cell": {"a": 4.525}, "sites": [["Sc", "3c", 0, 0.5, 0.5], ["In", "1a", 0, 0, 0]], "relaxed_in": "r²SCAN", "starting_structure": "a calculated one from the Materials Project"}, "ground_state": {"method": "r²SCAN", "program": "dft", "energy_above_hull_meV_per_atom": 17, "magnetic_order": "ferromagnetic"}, "notes_on_the_results": {"notes": ["Among the atoms of Sc, Vzz lies along 3 different directions.", "The remaining notes are on the crystal's structure and ground state.", "The crystal lies 17 meV per atom above another structure of this formula, a measured one (COD 2310365) in space group P6_3/mmc."]}, "run_times": {"this_property": ["r²SCAN single point with electric field gradients (4 atoms, 11,664 k-points, spin-polarised): 26 s on 16 vCPUs (AMD EPYC).", "r²SCAN single point with electric field gradients (4 atoms, 4,394 k-points, spin-polarised): 37 s on 4 vCPUs (AMD EPYC).", "Together these used 9.4 vCPU-minutes."]}}